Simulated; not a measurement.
{"formula": "La4Pd2Ag5", "space_group": "P2/m", "property": "plasma frequency and Fermi velocity", "method": {"name": "r²SCAN", "program": "The DFT code and BoltzTraP2 26.3.1", "known_error": "In our tests on 28 metals, its plasma frequencies missed the measured ones by 13% in the median and were mostly too high, most of all in the magnets Fe and FeSn, at 1.7 and 2.6 times the measured."}, "notes": ["BoltzTraP2 interpolated the bands from 1536 irreducible k-points. The sums over the Fermi surface are at 300 K, without spin–orbit coupling. The plasma frequency is Drude's, unscreened. All electrons are taken to have one mean free path λ, which isn't calculated. Correlations that make electrons heavier are left out."], "structure": {"cell": {"a": 7.491, "b": 3.99, "c": 9.215, "beta": 94.67}, "sites": [["La", "2m", 0.2556, 0, 0.5725], ["La", "2m", 0.3067, 0, 0.1381], ["Pd", "2n", 0.4279, 0.5, 0.3564], ["Ag", "1b", 0, 0.5, 0], ["Ag", "2n", 0.0453, 0.5, 0.3164], ["Ag", "2n", 0.3227, 0.5, 0.8589]], "relaxed_in": "r²SCAN", "starting_structure": "a calculated one from the Alexandria database"}, "values": {"plasma_frequency_eV": 2.96, "rms_fermi_velocity_1e5_m_per_s": 3.52, "resistivity_times_mean_free_path_1e-16_ohm_m2": 21.1, "lowest_plasma_frequency_eV": 2.66, "highest_plasma_frequency_eV": 3.17, "resistivity_times_mean_free_path_along_best_axis_1e-16_ohm_m2": 17.8, "resistivity_times_mean_free_path_along_worst_axis_1e-16_ohm_m2": 26.5}, "ground_state": {"method": "r²SCAN", "program": "dft", "energy_above_hull_meV_per_atom": 62, "magnetic_order": "none"}, "notes_on_the_results": {"notes": ["The plasma frequency is 3.17 eV along b, 3.04 at 17° from c and 2.66 at 17° from the normal to the bc plane, with a root mean square of 2.96. On their own k-mesh, these sums have 0.68 states per eV and atom at the Fermi level.", "The resistivity times λ is 17.8 × 10⁻¹⁶ Ω m² along b, 20.7 at 16° from [10−1] and 26.5 at 22° from the normal to the bc plane, with a harmonic mean of 21.1."]}, "run_times": {"this_property": ["r²SCAN single point with band energies, 8 runs (11 atoms, 168 k-points): from 14 s (bands at 215 k-points) to 43 s (bands at 768 k-points) on 16 vCPUs (AMD EPYC), summing to 3.7 min.", "BoltzTraP2, band interpolation and Boltzmann transport, 4 runs (11 atoms, 8 bands): from 3 s (80 irreducible k-points) to 10 s (1,536 irreducible k-points) on 4 vCPUs (Intel Xeon), summing to 19 s.", "Together these used 60 vCPU-minutes."]}}